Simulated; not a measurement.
{"step": "NH* → H* + N*", "face": "Al₃Sc(111)", "about": "Part of a network of reactions for the thermal atomic layer deposition of Al3Sc on itself. The slab was cut from the crystal at rev-vdW-DF2's lattice (a = 4.094 Å), and is 7.3 Å thick, with its lowest 50% of atoms held and Al and Sc outermost. In rev-vdW-DF2 it had the lowest surface energy of 9 endings of 5 low-index faces that aren't polar, each in its smallest cell, at chemical potentials midway between those of the film's equilibria with its two neighbouring solids. In rev-vdW-DF2's tests of this slab with Cl, CO and an adatom, a finer k-mesh than the energies' moved an energy of adsorption by up to 0.03 eV (2.3%), a wider cell (where the site was the same) by 0.04 eV (2.8%), and more held layers by 0.11 eV (7.6%), where the percentages are of those energies' mean size.", "method": "Plane-wave PAW DFT in our DFT code. rev-vdW-DF2 made the structures and vibrations, from starts that learned potentials proposed, and r²SCAN+rVV10, optB88-vdW and RPBE are single points on those structures. optB88-vdW is close kin to rev-vdW-DF2, so their agreement shows little, and RPBE has no dispersion, so it binds large fragments too weakly. A star marks what is adsorbed. Each fragment is alone in its cell on a clean face, where a film that grows is crowded and rough. Energies are electronic, with no zero-point energy unless they say so. The slab is Al48Sc16, with its lowest 32 atoms held, in a cell of 1.16 nm² by 22.5 Å, with a dipole correction. Its k-mesh is 2×2 shifted for structures and 3×3 shifted for energies, which are extrapolated from a Gaussian smearing of 0.2 eV. Each energy had a search for lower electronic states. rev-vdW-DF2's also tested for a magnet, and the other methods have spin only where it found one. Wavenumbers are with the slab held still, so by the reduced mass the stretch of a bond to one of its atoms is too low, by up to about half where that atom is much the lighter. Reactants and products are each at their lowest found, and apart, from runs that aren't among those timed here. Atoms count as bonded within 1.22 times the sum of their covalent radii plus 0.1 Å, and hollows of different stacking aren't told apart.", "search": "The learned potential PET-MAD began 18 scans and 40 guesses with the bonds half made, and refined the lowest, which it also tried at 24 other places. Another learned potential climbed from 32 copies of the lowest tops. DFT tried 4 of the lowest paths, and a lower one may exist. Moves between sites and conformers are taken to be faster than the step. One calculator jumped between all these structures, which is the likely cause of any warning on its trajectory's energy.", "known_errors": ["Against 15 barriers of small molecules on Ru, Rh, Ir and NiAl, derived from measurements (three are those of functionals that match molecular beams, one of them RPBE), the mean absolute error was 0.41 eV (46% of the mean size) in rev-vdW-DF2, 0.50 (55%) in r²SCAN+rVV10, 0.35 (39%) in optB88-vdW and 0.16 (18%) in RPBE. On average rev-vdW-DF2 put the 7 from the gas 0.56 eV (77%) too low, the 5 splittings on the surface 0.29 eV (31%) too low and the 3 recombinations 0.28 eV (22%) too high. In rev-vdW-DF2, 29 differences between them of over 0.2 eV (0.87 on average) were 58% off, and 86% had the right sign. So rev-vdW-DF2 missed our pass mark (0.2 eV and 25%, with differences under 50% off and 85% right in sign). RPBE met it. Trends between faces are barely tested. No measured case had a halogen, a precursor or a large ligand, or was on Mo or a silicide.", "A random 162 steps were searched again on PET-MAD alone, about three times as hard and from another seed. In rev-vdW-DF2 its top was over 0.1 eV lower (about 14% of a typical barrier) in 24, and that much higher in 11. Only 10 of the lower ones were converged saddles that lead to the products, and those were at most 0.5 eV lower.", "As a test of the program alone, VASP made r²SCAN+rVV10 single points on the same structures for 1099 steps of smaller fragments without spin. Its barriers differed from our DFT code's by a mean 0.004 eV (0.6% of their mean size), and by at most 0.03."], "outcome": "The top is a saddle that was converged on DFT's forces, with a negative curvature along its mode. DFT relaxations from its two sides gave the structures before and after it. Those could stop at 0.05 eV/Å, so either may be a shelf and no true minimum.", "top_above_the_reactants_eV": {"rev-vdW-DF2": 1.71, "r²SCAN+rVV10": 1.87, "optB88-vdW": 1.71, "RPBE": 1.78, "range": "0.16 eV, 9% of their mean size (0.16 eV without RPBE)"}, "reaction_energy_eV": {"rev-vdW-DF2": 0.4, "r²SCAN+rVV10": 0.48, "optB88-vdW": 0.32, "RPBE": 0.51, "range": "0.19 eV, 44% of their mean size (0.16 eV without RPBE)", "signs": "agree"}, "rates": {"about": "By transition-state theory, at kT/h over the highest in free energy of the top and the two sides, with no tunnelling, diffusion or count of equivalent paths. Where two fragments meet, a constant is per site, and is to be multiplied by both coverages. The adsorbate's atoms vibrate harmonically on a rigid slab, with imaginary modes and those under 50 cm⁻¹ raised to that, which understates the entropy of what is loosely bound.", "°C": [200, 300, 400], "forward": {"rev-vdW-DF2_zero_point_change_to_the_top_eV": -0.17, "rev-vdW-DF2_prefactor_over_the_top_at_300_°C_per_s": "9.0e+12", "log10_rate_constant_per_s": {"rev-vdW-DF2": [-3.6, -0.6, 1.4], "r²SCAN+rVV10": [-5.3, -2.0, 0.2], "optB88-vdW": [-3.5, -0.6, 1.5], "RPBE": [-4.3, -1.3, 0.9], "range": [1.8, 1.4, 1.3], "range_without_RPBE": [1.8, 1.4, 1.3]}}, "backward": {"rev-vdW-DF2_zero_point_change_to_the_top_eV": -0.05, "rev-vdW-DF2_prefactor_over_the_top_at_300_°C_per_s": "1.2e+13", "log10_rate_constant_per_s": {"rev-vdW-DF2": [-0.4, 2.0, 3.7], "r²SCAN+rVV10": [-1.2, 1.3, 3.1], "optB88-vdW": [-1.3, 1.3, 3.1], "RPBE": [0.0, 2.3, 4.0], "range": [1.3, 1.0, 0.9], "range_without_RPBE": [0.9, 0.7, 0.6]}}}, "in_rev-vdW-DF2": {"apart": {"NH*": "N to 2 Al and 1 Sc", "H*": "H to 2 Al and 1 Sc", "N*": "N to 2 Al and 1 Sc"}, "along_the_path": {"before": {"eV_against_the_top_on_the_structures_mesh": -1.73, "parting_N1–H2_Å": 1.03, "bonded": "N to 2 Al and 1 Sc"}, "top": {"eV_against_the_top_on_the_structures_mesh": 0.0, "parting_N1–H2_Å": 1.47, "bonded": "N to 2 Al and 1 Sc; H to 1 Sc"}, "after": {"eV_against_the_top_on_the_structures_mesh": -1.26, "parting_N1–H2_Å": 3.18, "bonded": "N to 2 Al and 1 Sc; H to 2 Al and 1 Sc"}}, "at_the_top": {"bonds_to_the_slab_Å": {"N1–Al(s)": [1.86, 1.93], "N1–Sc(s)": [2.03], "H2–Sc(s)": [1.97]}, "bader_charge_e": -2.13, "bader_charges_e": {"N1": -1.89, "H2": -0.24}, "work_function_eV": {"clean": 4.43, "with_it": 4.52}, "d_band_centre_of_the_bonded_atoms_when_clean_eV": 1.95, "largest_move_of_a_slab_atom_Å": 0.26, "wavenumbers_cm-1": "1453i 389 422 544 678 1242", "structure_Å": "N1 0.00 0.00 0.92; H2 0.27 -1.44 1.12; Sc(s) 1.56 -0.70 -0.17; Al(s) -1.53 -0.64 0.10; Al(s) 0.15 1.80 0.23"}}, "run_times": ["a search for a fragment's poses with the learned potential PET-MAD (66 atoms): 85 s on 16 vCPUs (AMD EPYC).", "a search for a step's saddles with the learned potential PET-MAD (66 atoms): 805 s on 16 vCPUs (AMD EPYC).", "rev-vdW-DF2 search for a saddle and its ends in our DFT code, with the learned potential PET-MAD choosing the steps, 2 runs (66 atoms): 248 to 558 s each on 16 vCPUs (AMD EPYC).", "rev-vdW-DF2 relaxation of a slab in our DFT code (64 atoms): 17 s on 16 vCPUs (AMD EPYC).", "rev-vdW-DF2 single point on a slab in our DFT code, with a search for lower electronic states, 3 runs (64 to 66 atoms): 12 to 192 s each on 16 vCPUs (AMD EPYC).", "r²SCAN+rVV10 single point on a slab in our DFT code, with a search for lower electronic states, 2 runs (64 to 66 atoms): 69 to 119 s each on 16 vCPUs (AMD EPYC).", "optB88-vdW single point on a slab in our DFT code, with a search for lower electronic states, 2 runs (64 to 66 atoms): 23 to 29 s each on 16 vCPUs (AMD EPYC).", "RPBE single point on a slab in our DFT code, with a search for lower electronic states, 2 runs (64 to 66 atoms): 18 to 25 s each on 16 vCPUs (AMD EPYC).", "searches for saddles and their ends with a learned potential, and not DFT (66 atoms): 14 s on one shared H100.", "rev-vdW-DF2 force constants of an adsorbate by finite differences in our DFT code (66 atoms): 127 s on 16 vCPUs (AMD EPYC)."]}